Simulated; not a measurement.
{"formula": "C18H20N6O10", "space_group": "C2", "property": "effective masses", "method": {"name": "r²SCAN+rVV10 without spin–orbit coupling or phonons, as the bare bands' conductivity masses, averaged over each edge's carriers at 300 K", "program": "The DFT code and BoltzTraP2 26.3.1", "known_error": "We have no test on crystals of molecules or on bands as narrow as its electrons', whose masses depend strongly on the functional, and whose real carriers often hop as small polarons."}, "notes": ["A carrier's mass is the harmonic mean over directions.", "The distance to the next band is the least at one k-point, among the states within 0.1 eV of the edge.", "Values are capped at 50 mₑ. A heavier mass is only rough, and the interpolation's noise can make it far too light.", "Coordinates of k are in the reciprocal axes of the conventional cell.", "The remaining notes are on the crystal's structure and ground state.", "In a crystal of molecules, the gap in r²SCAN+rVV10 was typically 35 to 45% narrower than by G₀W₀ in our tests."], "structure": {"cell": {"a": 15.534, "b": 4.926, "c": 14.361, "beta": 116.45}, "sites": [["C", "4c", 0.0148, 0, 0.0597], ["C", "4c", 0.0224, 0.7002, 0.7391], ["C", "4c", 0.0288, 0.096, 0.6423], ["C", "4c", 0.0688, 0.1378, 0.3921], ["C", "4c", 0.0751, 0.7371, 0.2961], ["C", "4c", 0.0757, 0.8803, 0.7096], ["C", "4c", 0.1188, 0.9597, 0.3591], ["C", "4c", 0.122, 0.9521, 0.1144], ["C", "4c", 0.179, 0.8578, 0.7486], ["H", "4c", 0.0184, 0.8195, 0.9251], ["H", "4c", 0.0577, 0.5324, 0.7906], ["H", "4c", 0.0703, 0.2331, 0.619], ["H", "4c", 0.0783, 0.2493, 0.9273], ["H", "4c", 0.106, 0.3044, 0.4432], ["H", "4c", 0.1171, 0.5997, 0.2741], ["H", "4c", 0.1452, 0.361, 0.1472], ["H", "4c", 0.2094, 0.3451, 0.893], ["H", "4c", 0.2155, 1.023, 0.7303], ["H", "4c", 0.2378, 0.124, 0.9777], ["O", "4c", 0.0087, 0.2417, 0.9057], ["O", "4c", 0.1562, 0.7269, 0.1143], ["O", "4c", 0.1994, 0.2892, 0.9527], ["O", "4c", 0.2328, 0.3309, 0.6259], ["O", "4c", 0.2463, 0.7317, 0.5723], ["N", "4c", 0.1764, 0.1727, 0.1586], ["N", "4c", 0.2201, 1.0104, 0.3895], ["N", "4c", 0.226, 0.6541, 0.8039]], "relaxed_in": "r²SCAN+rVV10", "starting_structure": "a measured one from the Crystallography Open Database"}, "values": {"electron_mass_mₑ": 4.8, "electron_masses_by_direction_mₑ": {"along b": 2.4, "at 6° from a": 5.1, "at 6° from the normal to the ab plane": "over 50"}, "electron_density_of_states_mass_mₑ": 6.7, "effective_density_of_conduction_states_at_300_K_per_cm3": 4.4e+20, "conduction_bottom_at": "zone-boundary point k = (0.5, 0.5, 0)", "distance_to_the_next_conduction_band_eV": 0.01, "hole_mass_mₑ": 2.5, "hole_masses_by_direction_mₑ": {"at 13° from a": 1.1, "along b": 5.5, "at 13° from the normal to the ab plane": 12}, "hole_density_of_states_mass_mₑ": 3.4, "effective_density_of_valence_states_at_300_K_per_cm3": 1.6e+20, "valence_top_at": "zone-boundary point k = (1, 0, −0.5)", "distance_to_the_next_valence_band_eV": 0.0}, "ground_state": {"method": "r²SCAN+rVV10", "program": "dft", "energy_above_hull_meV_per_atom": 353, "magnetic_order": "none"}, "notes_on_the_results": {"notes": ["Electrons, whose edge lies at the zone-boundary point k = (0.5, 0.5, 0): 2.43 mₑ along b, 5.09 at 6° from a and 72 at 6° from the normal to the ab plane, with a harmonic mean of 4.83. Their density-of-states mass, with all bands and valleys, is 6.72 mₑ. At the edge's own wavevector, the next band lies 0.11 eV higher. Among the states within 0.1 eV of the edge, that vertical distance falls to about 0.01 eV.", "The remaining notes are on the crystal's structure and ground state.", "Its volume ends 9% smaller and its cell's c ends 6% shorter than in the measured structure from which it began. The calculation leaves out thermal and zero-point expansion."]}, "run_times": {"this_property": ["r²SCAN+rVV10 single point with band energies, 6 runs (54 atoms, 25 k-points): from 16 s (bands at 19 k-points) to 2.0 min (bands at 320 k-points) on 16 vCPUs (Intel Xeon), summing to 7.5 min.", "BoltzTraP2, band interpolation and Boltzmann transport (54 atoms, 5 bands, 556 irreducible k-points): 14 s on 4 vCPUs (AMD EPYC).", "Together these used 2.0 vCPU-hours."]}}